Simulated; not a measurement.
{"formula": "Rb2NbI4Br2", "space_group": "C2/m", "property": "band gap", "method": {"name": "HSE06, without phonons or spin–orbit coupling", "program": "dft", "known_error": "In our one test on a magnet of a 4d or 5d metal HSE06's gap was about 2 eV wider than the measured one, and in 44 magnetic insulators of 3d metals it missed by 0.7 eV on average."}, "notes": ["Whether the gap is direct is judged in the zone of the magnetic cell, which is twice as large as the crystal's primitive cell and folds its bands.", "Spin–orbit coupling, which is left out, may narrow this gap.", "In our tests on 207 iodides, it took 0.2 eV off the gap in the median, and up to 0.5.", "An atomic sphere holds only a third to three quarters of a 4d or 5d ion's spin.", "The remaining notes are on the crystal's structure and ground state.", "r²SCAN+rVV10 can choose the wrong magnetic order, or give one to a crystal that really has none."], "structure": {"cell": {"a": 9.968, "b": 11.762, "c": 7.651, "beta": 130.98}, "sites": [["Rb", "4g", 0, 0.2246, 0], ["Nb", "2c", 0, 0, 0.5], ["I", "4h", 0, 0.2417, 0.5], ["I", "4i", 0.2842, 0, 0.9851], ["Br", "4i", 0.2196, 0, 0.4377]], "relaxed_in": "r²SCAN+rVV10", "starting_structure": "a calculated one, made by putting other elements into a structure from the Materials Project or the Crystallography Open Database and relaxing it with the learned potential PET-OMat"}, "values": {"band_gap_eV": 1.51, "gap_type": "direct", "least_direct_gap_eV": 1.51, "band_gap_with_spin_orbit_eV": null, "sizes_of_the_largest_moments_within_atomic_spheres_μB": {"Nb": 0.69}}, "ground_state": {"method": "r²SCAN+rVV10", "program": "dft", "energy_above_hull_meV_per_atom": 0, "band_gap_eV": 0.54, "band_gap_with_spin_orbit_eV": 0.53, "magnetic_order": "antiferromagnetic"}, "notes_on_the_results": {"notes": ["HSE06 with spin–orbit coupling isn't set up here for magnets. The change that the coupling makes in r²SCAN+rVV10 would leave a gap of 1.49 eV, but what it does to this partly filled shell there needn't hold in HSE06."]}, "run_times": {"this_property": ["HSE06 single point with band energies (18 atoms, 16 k-points, bands at 4 k-points, spin-polarised): 37 s on 32 vCPUs (AMD EPYC)."]}}